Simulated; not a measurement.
{"material": "amorphous SiO₂/largely crystalline HfO₂ with an oxide layer of 75% Sc and 25% Ba", "family": "dipole layers between amorphous silica and largely crystalline hafnia", "design": {"dopant": "Ba", "codopant": "Sc", "share": 75}, "added_cations_1e14_per_cm2": {"Ba": 1.81, "Sc": 5.44}, "method": "Learned potentials made this structure. NEP89 quenched the two films, and PET-MAD relaxed them, and then, with every mass set to 25 u, melted the middle of the stack at 5000 K, held it at 3200 K for 4.5 ps, cooled it to 1400 K in 9 ps and then to 100 K, and relaxed it. r²SCAN at 500 eV (PAW, Γ point, dipole correction) then relaxed it for up to 12 steps, towards 0.12 eV/Å. Atoms tagged 0 stayed where the potentials put them, and those tagged 2 moved as one body. The undoped stacks' and crystalline oxides' values were calculated beforehand in the DFT code, with the same PAW files. A threshold shift is the vacuum step of a blank, which is the same stack with a layer of HfO₂, less this stack's.", "check_against_measurements": "This method missed its check: for six elements, differences between mean shifts were 0.32 V off, where 0.25 was allowed and predicting no change gives 0.44. That supports a large change's direction, and not its size. The other quantities are unchecked. No measured shift was compared for Ba. Measured with Sc alone, in other stacks: −0.05 V for a whole film of its oxide, with fixed charge taken out (Adachi et al., ECS Transactions 11(4), 157, 2007).", "limits": "There is no silicon channel, gate metal or fixed charge, and the layer was put at the interface by hand. The potentials have no explicit long-range electrostatics. PET-MAD's energies favour large dipoles more than r²SCAN's do, so it probably exaggerates differences between layers. The slab's free faces can set its gap. The melt's height is fixed by an assumed volume for each oxide, which the added thickness mostly repeats.", "note": "This is one small glass. Its step scatters from glass to glass by 0.6 to 1.2 V, depending on the layer, so only the mean of many is a prediction. A state's shares are as the DFT code divides it among the atoms, and another division would give other shares.", "zero_of_the_shifts": "The blank only adds HfO₂ to HfO₂, which should shift nothing, yet its vacuum step lies 0.26 ± 0.05 V from that of the stack with no layer, for an unknown cause. So the zero of these shifts is unsure by about that much, and those from the blank were mostly more negative than the measured ones.", "threshold_shift_of_all_cells_V": {"mean": -0.555, "standard_error": 0.081, "cells": 128, "mean_from_the_stack_with_no_layer": -0.291}, "r2SCAN": {"vacuum_step_hafnia_less_silica_eV": -1.378, "slab_gap_eV": 3.975, "highest_filled_state_shares": {"Si": 0.01, "O": 0.94, "Hf": 0.01, "Sc": 0.03, "Ba": 0.01}, "lowest_empty_state_shares": {"Si": 0.01, "O": 0.3, "Hf": 0.17, "Sc": 0.52, "Ba": 0.0}, "threshold_shift_V": -0.535, "largest_force_left_eV_per_angstrom": 0.103, "dopants": {"Ba": {"effective_coordination_number": 6.58, "oxygen_bond_angstrom": 2.8, "share_of_its_oxygens_on_Si": 0.43, "share_of_its_oxygens_on_Hf": 0.43}, "Sc": {"effective_coordination_number": 4.71, "oxygen_bond_angstrom": 2.078, "share_of_its_oxygens_on_Si": 0.64, "share_of_its_oxygens_on_Hf": 0.32}}, "Si_O_Si_bridges": 40, "oxygens_on_one_Si": 16, "O_O_bonds": 0}, "structure_from_the_learned_potentials": {"cell_angstrom": [10.5, 10.5, 29.0], "elements": "Si Si O O O O Si Si O Si Si Si O O Si O O O O O Si Si Si O Si Si O O Si Si O Si O O O O O Si Si O O O O O O O O O O O Si O Si O O O Si O O O Si O O O O O O O O Si Si O O O O O O O O Hf Hf O Hf Hf O O Hf O O Hf Hf O O O Hf O O O O O O O Hf O O Hf Hf Hf Hf O O Hf Hf O O O Hf Hf O O O O O O Hf O O Hf Hf O O O O Hf O O Hf O O O Hf O Hf O O Sc O Sc O Sc O Ba Sc O Sc O O Sc O O O O Ba", "tags": "0101000101110111110101010110000011101111000110111011010110100001100110101222221122222221122112121212111111122221122122211121221212122111112211111111111111111111111", "positions_angstrom": [[0.085, 1.847, 6.339], [1.074, 8.181, 9.436], [5.733, 1.923, 9.002], [1.538, 2.687, 11.534], [9.48, 2.924, 5.708], [9.494, 8.159, 6.279], [8.336, 3.964, 6.335], [7.361, 9.508, 11.643], [6.788, 7.422, 6.049], [3.084, 3.234, 11.444], [6.952, 1.798, 9.999], [3.474, 5.722, 12.999], [6.843, 3.628, 5.76], [3.133, 4.187, 18.208], [5.173, 7.339, 11.23], [3.02, 4.824, 11.737], [7.57, 4.467, 12.837], [6.036, 8.586, 11.783], [8.656, 5.58, 6.23], [7.019, 3.273, 10.8], [0.212, 9.227, 6.63], [0.037, 3.288, 11.672], [4.4, 2.756, 8.607], [9.626, 2.33, 12.61], [8.275, 7.118, 6.711], [8.736, 7.248, 9.823], [10.187, 7.177, 13.549], [4.267, 8.167, 5.268], [3.259, 9.254, 6.018], [3.869, 7.798, 8.386], [1.657, 8.867, 5.907], [5.261, 3.991, 6.021], [3.441, 0.842, 14.642], [8.28, 5.852, 10.559], [2.004, 6.287, 13.546], [4.216, 2.88, 5.396], [8.012, 9.784, 13.057], [6.573, 8.697, 15.971], [7.199, 4.928, 11.344], [3.6, 3.167, 9.906], [1.594, 2.156, 5.79], [10.28, 0.24, 6.143], [2.362, 7.375, 8.814], [4.745, 7.814, 9.746], [4.376, 4.934, 14.069], [8.092, 7.309, 8.331], [8.354, 1.516, 9.28], [2.732, 8.757, 14.347], [5.347, 9.446, 15.118], [3.715, 9.208, 7.588], [3.75, 9.829, 15.044], [8.282, 8.638, 10.587], [5.203, 6.975, 5.947], [5.866, 5.844, 11.19], [8.313, 3.641, 7.915], [0.326, 5.146, 15.172], [1.568, 4.714, 16.241], [0.012, 2.103, 7.941], [10.338, 7.134, 9.702], [4.516, 6.73, 7.387], [3.172, 1.799, 6.067], [5.078, 5.465, 5.321], [3.427, 1.845, 7.678], [0.12, 4.729, 12.459], [9.906, 3.45, 10.156], [3.462, 0.288, 5.511], [4.916, 3.97, 7.634], [7.755, 9.864, 16.02], [6.929, 0.632, 11.171], [9.313, 2.744, 8.809], [0.451, 5.752, 13.656], [0.502, 9.185, 8.249], [8.329, 0.727, 18.182], [4.356, 4.336, 21.919], [1.879, 2.58, 23.677], [4.688, 6.085, 23.731], [9.938, 2.578, 23.732], [1.88, 6.083, 23.678], [5.706, 9.531, 19.831], [9.648, 6.106, 18.491], [3.246, 9.582, 22.204], [7.128, 9.584, 23.676], [5.833, 7.831, 23.306], [0.582, 4.328, 23.307], [4.356, 0.833, 21.92], [1.828, 7.833, 21.719], [0.581, 7.829, 23.306], [0.174, 9.775, 13.518], [10.496, 9.186, 16.111], [0.584, 0.828, 23.307], [8.496, 9.581, 22.204], [2.54, 6.038, 16.481], [5.629, 4.571, 17.906], [9.608, 0.83, 21.919], [4.468, 2.59, 18.125], [7.078, 7.829, 21.719], [0.591, 4.503, 17.629], [1.879, 9.581, 23.677], [0.307, 0.995, 17.762], [7.13, 6.084, 23.679], [0.511, 9.569, 19.46], [2.962, 9.618, 20.039], [6.906, 4.427, 19.539], [8.43, 4.482, 18.122], [8.226, 2.606, 19.95], [1.691, 7.839, 19.634], [1.677, 4.232, 19.643], [3.245, 6.085, 22.204], [5.831, 0.831, 23.307], [4.688, 9.582, 23.731], [7.126, 2.581, 23.676], [4.266, 9.711, 18.378], [9.676, 9.606, 17.894], [9.939, 6.079, 23.729], [1.828, 4.332, 21.721], [5.712, 6.324, 19.606], [8.495, 2.579, 22.205], [8.496, 6.08, 22.204], [4.686, 2.585, 23.732], [3.212, 9.541, 16.572], [2.918, 2.589, 20.138], [8.533, 7.809, 18.132], [9.606, 4.327, 21.92], [0.412, 2.666, 19.637], [3.246, 2.584, 22.204], [7.078, 0.831, 21.72], [3.146, 0.984, 18.226], [5.831, 4.333, 23.308], [9.382, 2.5, 18.156], [7.076, 4.333, 21.721], [8.241, 6.121, 20.064], [1.828, 0.834, 21.719], [9.607, 7.83, 21.917], [7.002, 7.944, 19.552], [2.295, 3.427, 15.586], [3.003, 6.014, 20.028], [6.92, 0.773, 19.629], [5.77, 2.631, 19.652], [4.357, 7.834, 21.918], [9.938, 9.579, 23.731], [1.604, 0.927, 19.526], [0.478, 6.005, 19.937], [4.14, 5.95, 18.326], [8.232, 9.58, 20.086], [4.024, 2.505, 12.489], [1.356, 8.484, 12.802], [5.887, 8.332, 17.466], [4.165, 2.756, 14.489], [6.531, 2.09, 14.251], [1.879, 8.02, 16.319], [3.237, 7.824, 18.263], [0.692, 1.308, 14.933], [9.148, 8.824, 14.409], [0.602, 7.513, 17.896], [6.932, 1.333, 16.086], [8.55, 2.481, 16.281], [7.329, 7.489, 15.23], [7.635, 2.347, 12.742], [5.18, 2.629, 16.274], [4.001, 7.128, 12.326], [1.461, 8.817, 10.851], [5.692, 0.716, 17.897], [6.933, 4.882, 15.363]]}, "structure_after_r2SCAN": {"cell_angstrom": [10.5, 10.5, 29.0], "elements": "Si Si O O O O Si Si O Si Si Si O O Si O O O O O Si Si Si O Si Si O O Si Si O Si O O O O O Si Si O O O O O O O O O O O Si O Si O O O Si O O O Si O O O O O O O O Si Si O O O O O O O O Hf Hf O Hf Hf O O Hf O O Hf Hf O O O Hf O O O O O O O Hf O O Hf Hf Hf Hf O O Hf Hf O O O Hf Hf O O O O O O Hf O O Hf Hf O O O O Hf O O Hf O O O Hf O Hf O O Sc O Sc O Sc O Ba Sc O Sc O O Sc O O O O Ba", "tags": "0101000101110111110101010110000011101111000110111011010110100001100110101222221122222221122112121212111111122221122122211121221212122111112211111111111111111111111", "positions_angstrom": [[0.085, 1.847, 6.339], [1.085, 8.201, 9.421], [5.733, 1.923, 9.002], [1.527, 2.832, 11.59], [9.48, 2.924, 5.708], [9.494, 8.159, 6.279], [8.336, 3.964, 6.335], [7.366, 9.594, 11.602], [6.788, 7.422, 6.049], [3.063, 3.387, 11.376], [6.955, 1.853, 9.987], [3.392, 5.883, 12.872], [6.843, 3.628, 5.76], [3.055, 4.589, 18.072], [5.188, 7.416, 11.193], [2.974, 4.989, 11.594], [7.506, 4.531, 12.804], [6.079, 8.631, 11.762], [8.656, 5.58, 6.23], [7.023, 3.347, 10.743], [0.212, 9.227, 6.63], [0.004, 3.4, 11.646], [4.4, 2.756, 8.607], [9.59, 2.445, 12.581], [8.275, 7.118, 6.711], [8.743, 7.306, 9.822], [10.097, 7.355, 13.449], [4.267, 8.167, 5.268], [3.259, 9.254, 6.018], [3.869, 7.798, 8.386], [1.657, 8.867, 5.907], [5.261, 3.991, 6.021], [3.403, 1.07, 14.448], [8.262, 5.93, 10.575], [1.914, 6.47, 13.363], [4.216, 2.88, 5.396], [7.977, 9.954, 13.014], [6.501, 8.959, 15.868], [7.164, 4.99, 11.307], [3.544, 3.223, 9.846], [1.594, 2.156, 5.79], [10.28, 0.24, 6.143], [2.362, 7.375, 8.814], [4.774, 7.889, 9.712], [4.269, 5.104, 13.96], [8.092, 7.309, 8.331], [8.363, 1.528, 9.302], [2.679, 8.956, 14.26], [5.277, 9.636, 14.97], [3.715, 9.208, 7.588], [3.7, 10.068, 14.888], [8.31, 8.718, 10.565], [5.203, 6.975, 5.947], [5.828, 5.899, 11.148], [8.313, 3.641, 7.915], [0.272, 5.336, 15.037], [1.515, 4.992, 16.125], [0.012, 2.103, 7.941], [10.348, 7.169, 9.736], [4.516, 6.73, 7.387], [3.172, 1.799, 6.067], [5.078, 5.465, 5.321], [3.427, 1.845, 7.678], [0.026, 4.875, 12.366], [9.914, 3.5, 10.119], [3.462, 0.288, 5.511], [4.916, 3.97, 7.634], [7.659, 10.141, 15.97], [6.883, 0.687, 11.139], [9.313, 2.744, 8.809], [0.367, 5.933, 13.525], [0.502, 9.185, 8.249], [8.182, 1.156, 17.997], [4.242, 4.732, 21.757], [1.765, 2.977, 23.515], [4.574, 6.482, 23.569], [9.824, 2.975, 23.569], [1.765, 6.479, 23.515], [5.6, 9.904, 19.688], [9.553, 6.477, 18.355], [3.131, 9.979, 22.042], [7.014, 9.98, 23.513], [5.719, 8.228, 23.143], [0.468, 4.724, 23.144], [4.242, 1.23, 21.758], [1.714, 8.23, 21.556], [0.467, 8.225, 23.143], [0.137, 9.941, 13.423], [10.406, 9.514, 16.028], [0.47, 1.225, 23.144], [8.382, 9.978, 22.042], [2.438, 6.359, 16.306], [5.541, 4.965, 17.755], [9.494, 1.226, 21.757], [4.352, 2.977, 17.963], [6.964, 8.225, 21.556], [0.51, 4.836, 17.504], [1.765, 9.977, 23.515], [0.185, 1.37, 17.622], [7.016, 6.48, 23.516], [0.404, 9.929, 19.278], [2.847, 9.996, 19.882], [6.807, 4.812, 19.379], [8.329, 4.866, 17.958], [8.123, 2.998, 19.794], [1.577, 8.197, 19.476], [1.578, 4.61, 19.49], [3.13, 6.481, 22.042], [5.717, 1.228, 23.144], [4.573, 9.978, 23.568], [7.012, 2.977, 23.514], [4.146, 10.086, 18.24], [9.521, 10.013, 17.765], [9.825, 6.476, 23.566], [1.714, 4.728, 21.559], [5.608, 6.697, 19.488], [8.381, 2.975, 22.043], [8.381, 6.476, 22.041], [4.571, 2.982, 23.57], [3.139, 9.905, 16.422], [2.818, 2.972, 19.974], [8.453, 8.184, 18.012], [9.492, 4.724, 21.758], [0.31, 3.045, 19.496], [3.131, 2.98, 22.042], [6.964, 1.227, 21.557], [3.032, 1.362, 18.072], [5.716, 4.729, 23.145], [9.289, 2.905, 17.992], [6.961, 4.73, 21.559], [8.133, 6.497, 19.91], [1.714, 1.23, 21.557], [9.492, 8.227, 21.754], [6.89, 8.317, 19.394], [2.259, 3.673, 15.557], [2.9, 6.411, 19.87], [6.8, 1.162, 19.474], [5.664, 3.014, 19.476], [4.243, 8.23, 21.755], [9.824, 9.976, 23.568], [1.486, 1.308, 19.364], [0.359, 6.369, 19.82], [4.063, 6.348, 18.183], [8.135, 9.986, 19.898], [4.075, 2.728, 12.391], [1.314, 8.646, 12.713], [5.783, 8.621, 17.357], [4.172, 2.976, 14.368], [6.411, 2.184, 14.173], [1.81, 8.344, 16.216], [3.115, 8.198, 18.096], [0.695, 1.534, 14.782], [9.129, 9.024, 14.346], [0.528, 7.8, 17.751], [6.871, 1.624, 16.046], [8.471, 2.86, 16.117], [7.296, 7.746, 15.177], [7.58, 2.426, 12.721], [5.168, 2.985, 16.163], [3.987, 7.276, 12.26], [1.492, 8.914, 10.783], [5.57, 1.063, 17.763], [6.911, 5.137, 15.291]]}, "run_times": ["melt and quench of 2 cells with the learned potential PET-MAD, 64 runs (163 atoms): 2,089 to 5,390 s each on 4 vCPUs (AMD EPYC, Intel Xeon).", "r²SCAN relaxation, 128 runs (163 atoms): 116 to 1,160 s each on 16 vCPUs (AMD EPYC, Intel Xeon).", "HSE06 single point, 4 runs (163 atoms): 442 to 1,558 s each on 16 vCPUs (AMD EPYC, Intel Xeon)."]}